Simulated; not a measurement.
{"formula": "BaCu4S3", "space_group": "Pnma", "property": "relaxed structure and formation energy", "method": {"name": "r²SCAN", "program": "dft", "known_error": "On compounds other than oxides and halides in our tests, it missed measured formation enthalpies by 0.06 eV per atom and volumes by 1.6% on average. Its competing phases and elements may have used any of our builds. Put on one zero, their energies agreed within 0.13 meV per atom in nine of ten, but about one magnetic run in fifty ended in another state."}, "notes": ["The hull is built from a list of measured and predicted phases of these elements, in the same method. Most of those were relaxed by a learned potential and then loosely by DFT, which in a few left the potential's cell as it was.", "In our tests the cohesive energies of 22 transition metals missed by 0.4 eV per atom on average, and a compound carries its elements' errors in proportion.", "A label such as Cu1 counts that element's sites, in the structure's order.", "The formation energy is relative to bcc Ba, fcc Cu and orthorhombic S₈.", "r²SCAN puts Cu's and Ag's filled d levels too high, so such a compound's gap is typically 0.6 to 1.1 eV too narrow, and can close."], "caution": "Some of these results are doubtful; see the notes after them.", "structure": {"cell": {"a": 10.302, "b": 4.007, "c": 14.156}, "sites": [["Ba", "4c", 0.2446, 0.25, 0.0004], ["Cu", "4c", 0.0344, 0.25, 0.3587], ["Cu", "4c", 0.185, 0.25, 0.748], ["Cu", "4c", 0.4355, 0.25, 0.7528], ["Cu", "4c", 0.4684, 0.25, 0.3496], ["S", "4c", 0.0599, 0.25, 0.6105], ["S", "4c", 0.248, 0.25, 0.3144], ["S", "4c", 0.4492, 0.25, 0.5983]], "relaxed_in": "r²SCAN", "before_relaxation": {"source": "a measured one from the Crystallography Open Database", "space_group": "Pnma", "cell": {"a": 10.769, "b": 4.035, "c": 13.28}, "sites": [["Ba", "4c", 0.2245, 0.25, 0.0197], ["Cu", "4c", 0.0338, 0.25, 0.4005], ["Cu", "4c", 0.178, 0.25, 0.7509], ["Cu", "4c", 0.4152, 0.25, 0.7746], ["Cu", "4c", 0.4497, 0.25, 0.3469], ["S", "4c", 0.0737, 0.25, 0.6013], ["S", "4c", 0.234, 0.25, 0.3253], ["S", "4c", 0.4656, 0.25, 0.6112]]}}, "values": {"formation_energy_eV_per_atom": -0.788, "energy_above_hull_meV_per_atom": 10, "cohesive_energy_eV_per_atom": 4.1, "band_gap_eV": 0.94, "gap_is_direct": true, "least_direct_gap_eV": 0.94, "density_g_per_cm3": 5.54, "volume_Å3_per_atom": 18.26, "magnetic_order": "none", "dimensions_of_bonding": 3, "is_polar": false, "nearest_neighbours_Å": {"Cu–S": 2.19, "Ba–S": 3.15}, "neighbours": {"Ba": "8 S at 3.15 to 3.61 Å and 7 Cu at 3.55 to 3.66 Å", "Cu1": "3 S (2 at 2.27 and 1 at 2.29 Å) and 2 Cu at 2.52 Å [CuS₃, flat, with angles of 118 and 124°]", "Cu2": "3 S (2 at 2.32 and 1 at 2.33 Å) and 4 Cu (1 at 2.57, 1 at 2.58 and 2 at 2.93 Å)", "Cu3": "4 S (1 at 2.19, 1 at 2.32 and 2 at 2.89 Å) and 6 Cu at 2.52 to 2.66 Å", "Cu4": "3 S (2 at 2.30 and 1 at 2.32 Å) and 4 Cu (2 at 2.66 and 2 at 2.93 Å)", "S1": "4 Cu (2 at 2.27, 1 at 2.32 and 1 at 2.33 Å) and 3 Ba (2 at 3.24 and 1 at 3.61 Å)", "S2": "6 Cu (1 at 2.29, 3 at 2.32 and 2 at 2.89 Å) and 2 Ba at 3.31 Å", "S3": "3 Cu (1 at 2.19 and 2 at 2.30 Å) and 3 Ba (2 at 3.15 and 1 at 3.35 Å)"}, "lowest_mixture_of_other_formulas": [{"formula": "BaCu3S3", "space_group": "Pm-3n", "share_of_atoms": 0.875, "formation_energy_eV_per_atom": -0.911, "structure_is_from": "Alexandria"}, {"formula": "Cu", "share_of_atoms": 0.125}], "energy_above_that_mixture_meV_per_atom": 10}, "measured": ["Measured at an unlisted temperature: a = 10.769 Å, b = 4.035 Å and c = 13.280 Å (Iglesias et al., Materials Research Bulletin 7, 1247, 1972; COD 1527567). The relaxed volume is 1.3% larger. In the measured cell, the relaxed fractional coordinates put the farthest atom 0.56 Å from its measured place. One Cu atom's 4 nearest S in the measured crystal lie at a mean of 2.43 Å, and in the relaxed one the same atoms lie at a mean of 2.60 Å. One Cu atom's 2 nearest Cu in the measured crystal lie at a mean of 2.75 Å, and in the relaxed one the same atoms lie at a mean of 2.93 Å. Either the calculation or the measurement may be at fault, since published coordinates are often much less sure than the cell.", "Measured: volume 18.03 Å³/atom (diffraction)."], "notes_on_the_results": {"notes": ["DFT reaches this structure both by itself and after a learned potential has taken the relaxation's first steps. No distortion of lower symmetry was looked for, except any that an order of spins or orbitals brings, so the crystal may be unstable against one.", "The crystal's relaxation moved far from the starting structure.", "Its cell's c ends 7% longer than in the measured structure from which it began, which is beyond the usual error.", "Through its 8 S, Ba shares faces with 2 Ba and 1 Cu, edges with 4 Ba and 7 Cu, and corners with 16 Cu. Through its 3 to 4 S, each Cu shares a face with 0 to 1 Ba, edges with 0 to 3 Ba and 0 to 3 Cu, and corners with 2 to 7 Ba and 7 to 11 Cu (Cu–S–Cu 67 to 152°).", "Another structure of this formula, a measured one (COD 1527568) in space group Cmcm, is level with the crystal, and its volume is about 2% smaller.", "The relaxed crystal is itself among the listed phases, one from the Materials Project, and the Materials Project or the COD lists a sample in its space group.", "No moments survive from a start with parallel spins.", "The band gap is direct, at Γ."]}, "run_times": {"relaxation_and_ground_state": ["The learned potential PET-MAD, first guess at the structure, which DFT may not use (32 atoms): 21 s on 4 vCPUs (AMD EPYC).", "r²SCAN single point, 2 runs (32 atoms, 20 k-points, spin-polarised): 29 to 41 s each on 4 vCPUs (Intel Xeon 6975P-C).", "r²SCAN single point, 3 runs (32 atoms): from 20 s (72 k-points) to 26 s (96 k-points) on 16 vCPUs (AMD EPYC), summing to 69 s.", "r²SCAN relaxation, 3 runs (32 atoms): from 14 s (20 k-points, 2 steps) to 28 s (32 k-points, 5 steps) on 16 vCPUs, summing to 63 s.", "r²SCAN single point with band energies, 2 runs (32 atoms, 48 k-points): 26 s (bands at 4 k-points) and 2.9 min (bands at 64 k-points) on 4 vCPUs.", "Together these used 55 vCPU-minutes."]}}